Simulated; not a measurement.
{"material": "MoSSe on MoSeTe", "family": "stacked monolayers of transition-metal dichalcogenides", "design": {"first": "MoSeTe", "second": "MoSSe"}, "what": "The band offsets of one monolayer on another. The barrier for an electron is the second sheet's conduction edge less the first's, and for a hole the first's valence edge less the second's. Where a sheet's two faces are of different elements, the one named last faces the other sheet. A polar sheet's free structure may be given either way up. No sheet's stability was tested. Structures are Cartesian, in Å.", "method": "Each free sheet is relaxed in r²SCAN+rVV10 within its structure type, after a rough relaxation in PBEsol. Its band edges against the vacuum are HSE06's, with r²SCAN's shift by spin–orbit coupling. A slightly strained common cell, relaxed in r²SCAN+rVV10, adds the dipole that joining makes. It stands for a twisted or incommensurate stack, on which the spacing and binding depend. The sheets' mixing of states and screening of each other are left out, as are excitons, and an alloy is one ordered cell. All is in VASP, without spin polarisation.", "check_against_measurements": {"summary": "Five measured barriers for electrons, all between dichalcogenides of Mo, W or Pt, were missed by 0.07 eV on average, and the difference between two that share a sheet by 0.13 eV, against 0.29 for predicting no change. Three are differences of excitons' energies that neglect their binding, so are probably too small (Baranowski 2017, Catanzaro 2023, Zhao 2024), one is converted from a valence offset (Li 2021, with Goryca 2019's gaps), and the only one from tunnelling spectra was missed by 0.26 eV (Zhang 2025). No polar sheet, no sheet of Zr, Hf or Pd, and no gap or binding energy was checked.", "properties": {"barrier for electrons": {"bar": "missed, with only five measured junctions and four independent changes, where it asks for six of each (their error in a change was 0.13 eV, against 0.29 for predicting none)", "least_change_taken_as_resolved": "0.3 eV"}}, "failed": {"barrier for holes": "an error in a change of 1.12 eV, against a bar of 0.35 and 1.07 for predicting no change, mostly through three doubtful measurements among nine"}}, "caution": "Some of these results are doubtful; see the notes after them.", "first": {"name": "MoSeTe", "formula": "MoTeSe", "structure_type": "trigonal prisms, like MoS₂", "edges_against_the_facing_vacuum_eV": {"r2SCAN": {"valence": -4.926, "conduction": -3.547}, "HSE06": {"valence": -5.104, "conduction": -3.388}, "HSE06_with_spin_orbit_shift": {"valence": -4.988, "conduction": -3.395}}, "edges_in_this_cell's_zone": ["K", "K"], "gap_eV": 1.592, "least_direct_gap_eV": 1.592, "vacuum_rise_from_far_to_facing_side_eV": -0.82, "before_relaxing": {"symbols": ["Se", "Mo", "Te"], "cell": [[3.3536, 0.0, 0.0], [-1.6768, 2.904303, 0.0], [0.0, 0.0, 17.613473]], "positions": [[-0.0, 1.936202, 7.0], [0.0, 0.0, 8.674731], [-0.0, 1.936202, 10.613473]]}, "relaxed": {"symbols": ["Se", "Mo", "Te"], "cell": [[3.423682, 0.0, 0.0], [-1.711841, 2.964995, 0.0], [0.0, 0.0, 17.458476]], "positions": [[-0.0, 1.976664, 7.0], [-0.0, 0.0, 8.606471], [-0.0, 1.976664, 10.458476]]}}, "second": {"name": "MoSSe", "formula": "MoSeS", "structure_type": "trigonal prisms, like MoS₂", "edges_against_the_facing_vacuum_eV": {"r2SCAN": {"valence": -5.475, "conduction": -3.816}, "HSE06": {"valence": -5.696, "conduction": -3.662}, "HSE06_with_spin_orbit_shift": {"valence": -5.606, "conduction": -3.668}}, "edges_in_this_cell's_zone": ["K", "K"], "gap_eV": 1.938, "least_direct_gap_eV": 1.938, "vacuum_rise_from_far_to_facing_side_eV": -0.748, "before_relaxing": {"symbols": ["S", "Mo", "Se"], "cell": [[3.1571, 0.0, 0.0], [-1.57855, 2.734129, 0.0], [0.0, 0.0, 17.374148]], "positions": [[-0.0, 1.822753, 7.0], [0.0, 0.0, 8.576602], [-0.0, 1.822753, 10.374148]]}, "relaxed": {"symbols": ["S", "Mo", "Se"], "cell": [[3.239897, 0.0, 0.0], [-1.619949, 2.805833, 0.0], [0.0, 0.0, 17.215508]], "positions": [[-0.0, 1.870555, 7.0], [-0.0, 0.0, 8.522285], [-0.0, 1.870555, 10.215508]]}}, "alignment": "type II, with electrons in MoSSe and holes in MoSeTe, 1.39 eV apart", "barriers_from_first_into_second_eV": {"electron": -0.2, "hole": 0.546}, "stack": {"principal_strains": [[-0.0075, -0.0075], [0.0077, 0.0077]], "spacing_A": 3.773, "rigid_binding_meV_per_A2": 17.57, "rise_of_second_sheet_by_the_dipole_eV": 0.072, "before_relaxing": {"symbols": ["Se", "Mo", "Te", "Se", "Mo", "Te", "Se", "Mo", "Te", "Se", "Mo", "Te", "Se", "Mo", "Te", "Se", "Mo", "Te", "Se", "Mo", "Te", "Se", "Mo", "Te", "Se", "Mo", "Te", "Se", "Mo", "Te", "Se", "Mo", "Te", "Se", "Mo", "Te", "S", "Mo", "Se", "S", "Mo", "Se", "S", "Mo", "Se", "S", "Mo", "Se", "S", "Mo", "Se", "S", "Mo", "Se", "S", "Mo", "Se", "S", "Mo", "Se", "S", "Mo", "Se", "S", "Mo", "Se", "S", "Mo", "Se", "S", "Mo", "Se", "S", "Mo", "Se"], "cell": [[11.771135, 0.0, 0.0], [-5.885567, 10.194104, 0.0], [0.0, 0.0, 24.102984]], "positions": [[-0.980927, 8.495086, 7.0], [-2.942784, 8.495086, 8.606471], [-0.980927, 8.495086, 10.458476], [-0.980927, 5.097052, 7.0], [-2.942784, 5.097052, 8.606471], [-0.980927, 5.097052, 10.458476], [1.961856, 6.796069, 7.0], [-0.0, 6.796069, 8.606471], [1.961856, 6.796069, 10.458476], [4.90464, 8.495086, 7.0], [2.942784, 8.495086, 8.606471], [4.90464, 8.495086, 10.458476], [1.961856, 3.398035, 7.0], [-0.0, 3.398035, 8.606471], [1.961856, 3.398035, 10.458476], [4.90464, 5.097052, 7.0], [2.942784, 5.097052, 8.606471], [4.90464, 5.097052, 10.458476], [-3.923711, 6.796069, 7.0], [5.885567, 6.796069, 8.606471], [-3.923711, 6.796069, 10.458476], [1.961856, 0.0, 7.0], [0.0, 0.0, 8.606471], [1.961856, 0.0, 10.458476], [4.90464, 1.699017, 7.0], [2.942784, 1.699017, 8.606471], [4.90464, 1.699017, 10.458476], [7.847424, 3.398035, 7.0], [5.885567, 3.398035, 8.606471], [7.847424, 3.398035, 10.458476], [7.847424, 0.0, 7.0], [5.885567, 0.0, 8.606471], [7.847424, 0.0, 10.458476], [-0.980927, 1.699017, 7.0], [8.828351, 1.699017, 8.606471], [-0.980927, 1.699017, 10.458476], [8.459247, 1.21555, 17.102984], [9.817455, 2.522485, 15.580699], [8.459247, 1.21555, 13.887476], [6.195567, 3.568035, 17.102984], [7.553775, 4.874971, 15.580699], [6.195567, 3.568035, 13.887476], [5.290095, 0.431388, 17.102984], [6.648303, 1.738324, 15.580699], [5.290095, 0.431388, 13.887476], [3.931887, 5.92052, 17.102984], [5.290095, 7.227456, 15.580699], [3.931887, 5.92052, 13.887476], [3.026416, 2.783873, 17.102984], [4.384623, 4.090809, 15.580699], [3.026416, 2.783873, 13.887476], [-3.764624, 9.841329, 17.102984], [3.479152, 0.954162, 15.580699], [-3.764624, 9.841329, 13.887476], [1.668208, 8.273006, 17.102984], [3.026416, 9.579942, 15.580699], [1.668208, 8.273006, 13.887476], [0.762736, 5.136359, 17.102984], [2.120944, 6.443294, 15.580699], [0.762736, 5.136359, 13.887476], [-0.142736, 1.999711, 17.102984], [1.215472, 3.306647, 15.580699], [-0.142736, 1.999711, 13.887476], [4.837359, 9.057168, 17.102984], [0.31, 0.17, 15.580699], [4.837359, 9.057168, 13.887476], [-1.500944, 7.488844, 17.102984], [-0.142736, 8.79578, 15.580699], [-1.500944, 7.488844, 13.887476], [9.364719, 4.352197, 17.102984], [-1.048208, 5.659133, 15.580699], [9.364719, 4.352197, 13.887476], [7.101039, 6.704682, 17.102984], [-3.311888, 8.011618, 15.580699], [7.101039, 6.704682, 13.887476]]}, "relaxed": {"symbols": ["Se", "Mo", "Te", "Se", "Mo", "Te", "Se", "Mo", "Te", "Se", "Mo", "Te", "Se", "Mo", "Te", "Se", "Mo", "Te", "Se", "Mo", "Te", "Se", "Mo", "Te", "Se", "Mo", "Te", "Se", "Mo", "Te", "Se", "Mo", "Te", "Se", "Mo", "Te", "S", "Mo", "Se", "S", "Mo", "Se", "S", "Mo", "Se", "S", "Mo", "Se", "S", "Mo", "Se", "S", "Mo", "Se", "S", "Mo", "Se", "S", "Mo", "Se", "S", "Mo", "Se", "S", "Mo", "Se", "S", "Mo", "Se", "S", "Mo", "Se", "S", "Mo", "Se"], "cell": [[11.771135, 0.0, 0.0], [-5.885567, 10.194104, 0.0], [0.0, 0.0, 24.453867]], "positions": [[-0.980782, 8.495062, 7.000331], [-2.941838, 8.495607, 8.614687], [-0.979294, 8.498129, 10.479226], [-0.980835, 5.097075, 7.000442], [8.829145, 5.096585, 8.615933], [-0.981021, 5.097729, 10.481173], [1.961872, 6.795825, 7.000431], [0.000373, 6.796163, 8.616644], [1.962505, 6.794655, 10.481246], [4.904696, 8.495021, 7.000066], [2.942229, 8.494193, 8.615647], [4.905073, 8.491571, 10.475002], [1.961807, 3.398283, 7.000363], [-0.000705, 3.398293, 8.616029], [1.959507, 3.398738, 10.479795], [4.904461, 5.097114, 7.000407], [2.942858, 5.096872, 8.616656], [4.907018, 5.094985, 10.479883], [-3.923421, 6.795983, 7.000167], [5.886367, 6.795001, 8.61478], [-3.920257, 6.796421, 10.476362], [1.961698, 3.2e-05, 7.0], [-0.000774, -0.000153, 8.614528], [1.961102, 0.002388, 10.47378], [4.904596, 1.698917, 7.000459], [2.942672, 1.700285, 8.615062], [4.904428, 1.701505, 10.480228], [7.847645, 3.398145, 7.000527], [5.886021, 3.397985, 8.615529], [7.847542, 3.397115, 10.481227], [7.847291, -0.000277, 7.000446], [5.885597, 0.000636, 8.615915], [7.846543, -0.001074, 10.48029], [-0.980801, 1.698856, 7.000239], [8.827435, 1.698566, 8.615351], [-0.984948, 1.697906, 10.477353], [8.459394, 1.214349, 17.451849], [9.817756, 2.523114, 15.937032], [8.460585, 1.217463, 14.249879], [6.195582, 3.568956, 17.451865], [7.553183, 4.874589, 15.937063], [6.194385, 3.567947, 14.248786], [5.29102, 0.43128, 17.45219], [6.648574, 1.738345, 15.935899], [5.291058, 0.428493, 14.250126], [3.932009, 5.920949, 17.451473], [5.288883, 7.227867, 15.938359], [3.929212, 5.922604, 14.250821], [3.026414, 2.784097, 17.452577], [4.384542, 4.090939, 15.936625], [3.028216, 2.782769, 14.25133], [-3.765115, 9.841114, 17.453867], [3.480132, 0.95349, 15.938017], [-3.763496, 9.838852, 14.25772], [1.667358, 8.273632, 17.450696], [3.025986, 9.581021, 15.93734], [1.66829, 8.273247, 14.250017], [0.76307, 5.137209, 17.451884], [2.120419, 6.443764, 15.937], [0.763521, 5.136694, 14.248765], [-0.143365, 1.99953, 17.452126], [1.216649, 3.307121, 15.937688], [-0.138898, 2.001486, 14.253812], [4.836298, 9.056766, 17.451893], [0.31055, 0.170496, 15.939363], [4.836831, 9.060293, 14.256582], [-1.500766, 7.488671, 17.451619], [-0.142854, 8.795202, 15.936716], [-1.50171, 7.485648, 14.252072], [-2.406309, 4.352693, 17.452973], [-1.048191, 5.658384, 15.937135], [-2.406554, 4.35259, 14.249559], [7.099899, 6.704982, 17.45249], [-3.312361, 8.0105, 15.938911], [7.097727, 6.704215, 14.254741]]}}, "notes_on_the_results": {"warnings": ["One barrier is too near zero for this method to settle the type of alignment."]}, "run_times": ["r²SCAN+rVV10 relaxation of a free sheet in VASP, on 9×9 k-points (3 atoms): 276 s on 16 vCPUs (Intel Xeon).", "r²SCAN and HSE06 bands of a free sheet in VASP, on 18×18 k-points, 2 runs (3 atoms): 279 to 312 s each on 16 vCPUs (Intel Xeon).", "r²SCAN bands of a free sheet with spin–orbit coupling in VASP, on 36×36 k-points, 2 runs (3 atoms): 416 to 435 s each on 16 vCPUs (Intel Xeon).", "r²SCAN+rVV10 relaxation of a free sheet in VASP, on 10×10 k-points (3 atoms): 259 s on 16 vCPUs (AMD EPYC).", "r²SCAN+rVV10 search for the stack's spacing in VASP, on 2×2 k-points (75 atoms): 2,031 s on 60 vCPUs (Intel Xeon).", "r²SCAN+rVV10 relaxation of the stack in VASP, on 2×2 k-points (75 atoms): 790 s on 60 vCPUs (Intel Xeon).", "r²SCAN+rVV10 energy and dipole of the stack in VASP, on 2×2 k-points (75 atoms): 614 s on 60 vCPUs (Intel Xeon).", "r²SCAN+rVV10 energy and dipole of the stack's lower sheet in VASP, on 2×2 k-points (36 atoms): 897 s on 60 vCPUs (Intel Xeon).", "r²SCAN+rVV10 energy and dipole of the stack's upper sheet in VASP, on 2×2 k-points (39 atoms): 386 s on 60 vCPUs (AMD EPYC)."]}